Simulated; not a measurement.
{"formula": "K3LiNp2Se6", "space_group": "C2/m", "property": "effective masses", "method": {"name": "r²SCAN+rVV10 without spin–orbit coupling or phonons, as the bare bands' conductivity masses, averaged over each edge's carriers at 300 K", "program": "The DFT code and BoltzTraP2 26.3.1"}, "notes": ["A carrier's mass is the harmonic mean over directions.", "The distance to the next band is the least at one k-point, among the states within 0.1 eV of the edge.", "The masses are averaged over magnetic domains.", "The moments are held in their order, which a real crystal may have lost at 300 K. Another order, even of nearly the same energy, can halve or double a heavy mass.", "Values are capped at 50 mₑ. A heavier mass is only rough, and the interpolation's noise can make it far too light.", "In reality an actinide's 5f bands are much changed by spin–orbit coupling and by correlation, which are left out, so the figures for any edge that is made of them are only a rough guide.", "The remaining notes are on the crystal's structure and ground state.", "A partly filled 5f shell has several states in r²SCAN, and a calculation can end in one that is up to 0.1 eV per atom above the lowest, with another gap and another ranking of the magnetic orders.", "The ground state's moments on neptunium are the spins alone, without the orbital moments that spin–orbit coupling brings. The real moments on neptunium, and their order, may be quite different, or they may vanish.", "r²SCAN puts the filled 5f levels of neptunium too high and the empty ones too low, so the real gap may be much wider than r²SCAN's.", "With spin–orbit coupling a gap in r²SCAN+rVV10 is usually too narrow, so it needn't be nearer the real one than the gap without.", "r²SCAN+rVV10 can choose the wrong magnetic order, or give one to a crystal that really has none."], "caution": "Some of these results are doubtful; see the notes after them.", "values": {"electron_mass_mₑ": "over 50", "electron_masses_by_direction_mₑ": {"along a": "over 50", "along b": "over 50", "normal to the ab plane": "over 50"}, "electron_density_of_states_mass_mₑ": 19, "effective_density_of_conduction_states_at_300_K_per_cm3": 2.1e+21, "distance_to_the_next_conduction_band_of_its_spin_eV": 0.06, "hole_mass_mₑ": 26, "hole_masses_by_direction_mₑ": {"at 9° from a": 21, "along b": 23, "at 9° from the normal to the ab plane": 44}, "hole_density_of_states_mass_mₑ": 12, "effective_density_of_valence_states_at_300_K_per_cm3": 1e+21, "distance_to_the_next_valence_band_of_its_spin_eV": 0.04}, "structure": {"cell": {"a": 7.261, "b": 12.582, "c": 7.876, "beta": 107.76}, "sites": [["K", "2a", 0, 0, 0], ["K", "4g", 0, 0.3398, 0], ["Li", "2d", 0, 0.5, 0.5], ["Np", "4h", 0, 0.1673, 0.5], ["Se", "4i", 0.2242, 0, 0.703], ["Se", "8j", 0.2415, 0.3273, 0.7067]], "relaxed_in": "r²SCAN+rVV10", "starting_structure": "a calculated one from the Alexandria database"}, "ground_state": {"method": "r²SCAN+rVV10", "program": "dft", "energy_above_hull_meV_per_atom": 2, "magnetic_order": "antiferromagnetic"}, "notes_on_the_results": {"notes": ["Electrons: 69 mₑ along a, 84 along b and 2300 normal to the ab plane, with a harmonic mean of 110. Their density-of-states mass, with all bands and valleys, is 19.0 mₑ. At the edge's own wavevector, the next band of its spin lies 0.10 eV higher. Among the states within 0.1 eV of the edge, that vertical distance falls to about 0.06 eV.", "The gap of these bands, 1.19 eV, is well under HSE06's, 2.29, so their edges may be other states than the real ones, or have other shapes.", "The magnetic cell is twice as large as the crystal's primitive cell. That folds the bands, so the next band can be the same one, brought from another wavevector.", "The remaining notes are on the crystal's structure and ground state.", "The ground state's band edges weren't searched for again with spin–orbit coupling, so its gap with that may be too wide."], "on_the_method": {"known_error": "We have no test on magnets or on bands as narrow as its electrons' and holes', whose masses depend strongly on the functional, and whose real carriers often hop as small polarons."}}, "run_times": {"this_property": ["r²SCAN+rVV10 single point with band energies, 5 runs (24 atoms, 90 k-points, spin-polarised): from 5.0 min (bands at 1 k-point) to 12 min (bands at 320 k-points) on 32 vCPUs, summing to 45 min.", "BoltzTraP2, band interpolation and Boltzmann transport (24 atoms, 28 bands, 162 irreducible k-points): 4 s on 4 vCPUs (AMD EPYC).", "Together these used 24 vCPU-hours."]}}